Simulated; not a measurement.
{"formula": "Cd2GeP4", "space_group": "Pnma", "property": "vacancy", "of": {"defect": "P vacancy", "site": ["P", "4c", 0.0992, 0.25, 0.9621], "charge": 0}, "method": {"name": "r²SCAN supercell, relaxed in a fixed cell", "program": "dft", "known_error": "In 25 pure metals the vacancy's energy was 0.3 eV from the measured one on average and up to 1.1 eV off, and five vacancies other than O's in compounds with a gap were 0.2 to 1.1 eV too low; no alloy or metallic compound was checked, and of magnetic compounds only two oxides, whose O vacancies were 0.3 and 0.9 eV too high."}, "notes": ["It is in a supercell of 84 atoms that repeats every 10.0 Å.", "In the compound the chemical potential of P is at most its element's, and wherever it is lower, the vacancy costs less by as much.", "Only the neutral defect was calculated, though in a crystal with a gap a charged one may cost less.", "An element's sites are numbered in the order in which the structure lists them."], "values": {"formation_energy_with_its_atom_put_in_its_element_eV": 1.87, "the_same_with_no_atom_moved_eV": 2.39, "element_as": "black P (space group Cmce; measured enthalpies usually start from red P or else from white P, which lies higher)", "change_of_net_moment_muB": 1.0}, "structure": {"cell": {"a": 7.056, "b": 7.043, "c": 12.35}, "sites": [["Cd", "8d", 0.0914, 0.0185, 0.1331], ["Ge", "4c", 0.418, 0.25, 0.9206], ["P", "4c", 0.0959, 0.25, 0.4168], ["P", "4c", 0.0992, 0.25, 0.9621], ["P", "8d", 0.0433, 0.5151, 0.6708]], "relaxed_in": "r²SCAN", "starting_structure": "a guess, made by putting other elements into another crystal's structure, and relaxing or resizing it with learned potentials"}, "ground_state": {"method": "r²SCAN", "program": "dft", "energy_above_hull_meV_per_atom": 31, "magnetic_order": "none"}, "notes_on_the_results": {"notes": ["Of the sites that DFT relaxed, the cheapest is P2.", "Relaxing moves the nearest atoms: 1 Ge by 0.27 Å inwards; 4 Cd by between 0.28 Å inwards and 0.20 Å outwards. The only distance that shortens by 0.4 Å or more, to under 3.6 Å, is Cd–Cd, from 3.78 to 2.96 Å.", "The crystal's gap in r²SCAN is 0.86 eV, and the vacancy leaves 1.0 empty states in it, about 0.5 eV above the valence band. Its filled levels lie in the valence band or near it, so any electrons that it frees lie that low, which doesn't rule out a deep donor.", "A learned potential (PET-OMat) gave DFT its first guesses, and found no other low minimum by pushing the atoms around this vacancy. Also relaxed: P2 from the undistorted crystal, 0.03 eV higher (its largest move is Ge's 0.33 Å and its highest filled level lies about 0.2 eV above the valence band); P3 from a pushed guess, 0.22 eV higher (its largest move is Cd's 1.21 Å and its shortest new contact is Cd–Ge at 2.74 Å); P1, 0.33 eV higher (its largest move is Ge's 0.69 Å and its shortest new contact is Ge–P at 2.67 Å); P3 from its first guess, 0.34 eV higher.", "The remaining notes are on the crystal's structure and ground state.", "At its size, the gap in r²SCAN is typically 20 to 40% too narrow, by our tests, and can be under half the real one."]}, "run_times": {"this_property": ["The learned potential PET-OMat, relaxations of a supercell with a vacancy (83 atoms, 3 defect positions): 84 s on 16 vCPUs (AMD EPYC).", "r²SCAN relaxation in a fixed cell, 12 runs (6 k-points): from 50 s (84 atoms, 5 steps) to 2.2 min (83 atoms, spin-polarised, 5 steps) on 16 vCPUs (AMD EPYC), summing to 18 min.", "r²SCAN single point, 20 runs: from 26 s (83 atoms, 6 k-points) to 4.7 min (83 atoms, 24 k-points, spin-polarised) on 16 vCPUs (AMD EPYC), summing to 27 min.", "r²SCAN single point (28 atoms, 18 k-points): 18 s on 4 vCPUs (AMD EPYC).", "Together these used 12 vCPU-hours.", "Its runs, timed or not, include those on the perfect crystal, but not any shared ones behind its element's energy."]}}